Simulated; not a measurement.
{"formula": "BiAuO3", "space_group": "Pnma", "property": "orbital make-up of the electronic states", "method": {"name": "r²SCAN+rVV10, with Löwdin's projections of the states", "program": "our DFT code", "known_error": "In our tests on 61 crystals, our DFT code and VASP agreed within 0.05 eV on a centre and 1 point on a share nine times in ten, but another choice of orbitals often changes a share by 10 to 60% of itself, and typically moves a centre by 0.1 eV, or by 0.3 for an early metal's d and 0.7 for a metal's p."}, "notes": ["Our DFT code projects the states on free atoms' orbitals, made orthogonal by Löwdin's method, and our own script averages over energy, so counts and shares are approximate.", "A shell's centre is the mean energy of the middle 80% of its filled states, over all its element's atoms, and its marks are the means around their 10% and 90% points. Its count includes its share of the bonds, so a formally empty shell has one too.", "What a shell has below the lowest energy that is counted, as in the 2s bands of N, O and F, is left out, so its count can be short.", "Energies are from the valence-band top, and states are counted down to −12 eV, or −17 for Bi 6s. A shell may have gaps between its marks, so its centre is a mean and needn't be a level. Weight in a distant band can pull a mark far out, and the centre too.", "The shares of the highest filled and the lowest empty state are means over any states that are degenerate with them. Those within 0.3 eV can differ, since a flatter band nearby can outweigh that state.", "The rest of the states lies in shells that aren't named, such as most elements' outer s, or in no orbital, as between the atoms. Most metals' empty p shells aren't projected on, so their neighbours' counts and shares take in part of that weight.", "These states are calculated without spin–orbit coupling, which would split Au 5d and Bi 6p.", "The remaining notes are on the crystal's structure and ground state.", "In our tests on compounds of Rh, Ir, Pd, Pt or Au with oxygen or a halogen, the gap in r²SCAN+rVV10 was typically 30 to 50% narrower than HSE06's, which may itself be too wide."], "caution": "The crystal's structure or ground state is in some doubt; see the notes after the results.", "values": {"filled_shells": {"Bi 6s": {"electrons_per_atom": 1.8, "centre_eV": -8.45, "lower_mark_eV": -10.3, "upper_mark_eV": -1.2}, "Bi 6p": {"electrons_per_atom": 1.3, "centre_eV": -3.7, "lower_mark_eV": -6.4, "upper_mark_eV": -0.9}, "Au 5d": {"electrons_per_atom": 8.8, "centre_eV": -4.38, "lower_mark_eV": -6.8, "upper_mark_eV": -1.6}, "O 2p": {"electrons_per_atom": 4.9, "centre_eV": -3.22, "lower_mark_eV": -6.8, "upper_mark_eV": -0.7}}, "shares_within_0.3_eV_of_the_valence_band_top_percent": {"O 2p": 70, "Bi 6s": 12, "Au 5d": 10, "Bi 6p": 6, "the rest": 2}, "shares_within_0.3_eV_of_the_conduction_band_bottom_percent": {"O 2p": 44, "Au 5d": 38, "Bi 6p": 6, "Bi 6s": 1, "the rest": 11}, "shares_of_the_highest_filled_state_percent": {"O 2p": 65, "Au 5d": 13, "Bi 6s": 13, "Bi 6p": 6, "the rest": 2}, "shares_of_the_lowest_empty_state_percent": {"O 2p": 42, "Au 5d": 39, "Bi 6p": 7, "Bi 6s": 2, "the rest": 11}}, "structure": {"cell": {"a": 7.458, "b": 6.935, "c": 5.59}, "sites": [["Bi", "4c", 0.0915, 0.25, 0.4824], ["Au", "4a", 0, 0, 0], ["O", "4c", 0.4291, 0.25, 0.657], ["O", "8d", 0.1212, 0.5467, 0.6875]], "relaxed_in": "r²SCAN+rVV10", "starting_structure": "a calculated one from the Alexandria database"}, "ground_state": {"method": "r²SCAN+rVV10", "program": "our DFT code", "energy_above_hull_meV_per_atom": 40, "magnetic_order": "none"}, "notes_on_the_results": {"notes": ["The remaining notes are on the crystal's structure and ground state.", "Another structure of this formula, one built by analogy with a form of LaAuO₃, in space group Pbcm, lies 34 meV per atom below the crystal."]}, "run_times": {"this_property": ["Our DFT code, r²SCAN+rVV10 single point with density of states (20 atoms, 80 k-points, 640-point k-mesh for the density of states): 47 s on 16 vCPUs (AMD EPYC)."]}}